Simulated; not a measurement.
{"formula": "Fe12Ge3As2", "space_group": "R32", "property": "relaxed structure and formation energy", "method": {"name": "r²SCAN", "program": "dft", "known_error": "On magnetic metals in our tests, it missed measured formation enthalpies by 0.08 eV per atom and volumes by 2% on average. Its competing phases and elements may have used any of our builds. Put on one zero, their energies agreed within 0.13 meV per atom in nine of ten, but about one magnetic run in fifty ended in another state."}, "notes": ["A learned potential took the relaxation's first steps, and DFT finished it. No distortion of lower symmetry was looked for, except any that an order of spins or orbitals brings, so the crystal may be unstable against one.", "The hull is built from a list of measured and predicted phases of these elements, in the same method. Most of those were relaxed by a learned potential and then loosely by DFT, which in a few left the potential's cell as it was.", "In our tests the cohesive energies of 22 transition metals missed by 0.4 eV per atom on average, and a compound carries its elements' errors in proportion.", "The states at the Fermi level are averaged over about 0.1 eV.", "A label such as Fe1 counts that element's sites, in the structure's order.", "Our list of phases has no other structure of this formula, so none was compared.", "The relaxed crystal is itself among the listed phases, one from the Materials Project.", "r²SCAN puts the magnetic metals Cr, Fe and Co too low in energy beside many of their compounds, so one that has been made can seem unstable, most of all where that element is among its competing phases. In our tests, the formation energies of CoSb, Co₂P, Zr₂Co, HfCo₂, FeGe, FeSi and Cr₃Si lay about 0.1 to 0.2 eV per atom above measured ones, but those of Pt's alloys with Cr or Fe (CrPt₃, FePt, FePt₃ and Fe₃Pt) lay about as far below.", "r²SCAN can give a metal moments that are too large, or that the real one lacks, and can choose the wrong order."], "structure": {"cell": {"a": 7.003, "c": 15.608}, "sites": [["Fe", "3a", 0, 0, 0], ["Fe", "6c", 0, 0, 0.3816], ["Fe", "9e", 0.7614, 0, 0.5], ["Fe", "18f", 0.0204, 0.3227, 0.7471], ["Ge", "9d", 0.654, 0, 0], ["As", "6c", 0, 0, 0.1566]], "relaxed_in": "r²SCAN", "before_relaxation": {"source": "a calculated one from the Alexandria database", "space_group": "R32", "cell": {"a": 6.802, "c": 15.951}, "sites": [["Fe", "3a", 0, 0, 0], ["Fe", "6c", 0, 0, 0.3853], ["Fe", "9e", 0.7577, 0, 0.5], ["Fe", "18f", 0.0211, 0.2751, 0.7505], ["Ge", "9d", 0.6544, 0, 0], ["As", "6c", 0, 0, 0.1457]]}}, "values": {"formation_energy_eV_per_atom": 0.005, "energy_above_hull_meV_per_atom": 86, "cohesive_energy_eV_per_atom": 4.31, "band_gap_eV": 0.0, "states_at_fermi_level_per_eV_per_atom": 0.61, "unenhanced_sommerfeld_coefficient_mJ_per_K2_per_mol_of_atoms": 1.43, "density_g_per_cm3": 7.8, "volume_Å3_per_atom": 13.0, "magnetic_order": "ferromagnetic", "kind_of_order_is_decided_in_this_method": true, "net_moment_μB_per_formula_unit": 32.4, "dimensions_of_bonding": 3, "is_polar": false, "nearest_neighbours_Å": {"Fe–Ge": 2.41, "Fe–As": 2.44, "Fe–Fe": 2.49}, "neighbours": {"Fe1": "3 Ge at 2.42 Å, 2 As at 2.44 Å and 6 Fe at 2.63 Å", "Fe2": "3 Ge at 2.41 Å and 9 Fe (3 at 2.49, 3 at 2.56 and 3 at 2.97 Å) [distorted icosahedron]", "Fe3": "10 Fe at 2.49 to 3.12 Å, 2 Ge at 2.68 Å and 2 As at 2.73 Å", "Fe4": "3 Ge (1 at 2.53, 1 at 2.61 and 1 at 2.83 Å), 8 Fe at 2.54 to 3.12 Å and 2 As at 2.60 and 2.66 Å", "Ge": "11 Fe at 2.41 to 2.83 Å", "As": "10 Fe at 2.44 to 2.73 Å"}, "shortest_distances_of_other_pairs_Å": {"Ge–Ge": 3.97}, "lowest_mixture_of_other_formulas": [{"formula": "Fe3Ge", "space_group": "Pm-3m", "share_of_atoms": 0.627, "formation_energy_eV_per_atom": -0.075, "structure_is_from": "the Materials Project"}, {"formula": "Fe9Ge", "space_group": "C2/m", "share_of_atoms": 0.196, "formation_energy_eV_per_atom": -0.05, "structure_is_by_analogy": true}, {"formula": "FeAs2", "space_group": "Pnnm", "share_of_atoms": 0.176, "formation_energy_eV_per_atom": -0.134, "structure_is_from": "the Materials Project"}], "energy_above_that_mixture_meV_per_atom": 86}, "notes_on_the_results": {"notes": ["The formation energy is relative to ferromagnetic bcc Fe, diamond Ge and black As (not its usual form)."]}, "run_times": {"relaxation_and_ground_state": ["The learned potential PET-OMat, first guess at the structure, which DFT may not use (17 atoms): 18 s on 4 vCPUs (Intel Xeon).", "r²SCAN single point, 3 runs (17 atoms): from 29 s to 31 s (both of those: 50 k-points, spin-polarised) on 4 vCPUs (Intel Xeon), summing to 90 s.", "r²SCAN single point, 18 runs (spin-polarised): from 18 s to 1.9 min (both of those: 17 atoms, 6×6×6 k-mesh, light settings) on 16 vCPUs, summing to 13 min.", "r²SCAN relaxation, 4 runs (17 atoms, spin-polarised): from 70 s (6×6×6 k-mesh, 9 steps) to 3.7 min (243 k-points, 10 steps) on 16 vCPUs (Intel Xeon), summing to 7.8 min.", "r²SCAN single point (17 atoms, 243 k-points, spin-polarised, light settings): 62 s on 16 vCPUs (Intel Xeon).", "r²SCAN single point with band energies (17 atoms, 500 k-points, bands at 116 k-points, spin-polarised): 2.0 min on 16 vCPUs (Intel Xeon).", "Together these used 6.3 vCPU-hours."]}}